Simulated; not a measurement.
{"material": "amorphous Hf₆₄Si₂₄Ta₁₂ oxide", "family": "amorphous high-κ oxides", "design": {"base": "Hf", "second": "Ta", "second_percent": 12, "third": "Si", "third_percent": 24, "fourth": null, "fourth_percent": 0, "nitrogen": 0}, "nominal_atomic_percent": {"Hf": 20.92, "O": 67.32, "Si": 7.84, "Ta": 3.92}, "method": "One cell of this glass, which learned potentials quenched from the melt and DFT then relaxed. One cell's values scatter about the glass's. Springs kept the hot anions from pairing. So fast a quench leaves more disorder than a real glass has, and the composition may really crystallise or unmix. VASP then calculated the cells in r²SCAN+rVV10 at one k-point, without spin. A cell counts as relaxed if no force is over 0.15 eV/Å. A learned potential proposes how the ions follow a strain or a field, and directions in which it slides are pinned. That can leave one cell's modulus a fifth too high. The moduli are Voigt's averages, an upper bound. Neighbours are counted within 1.32 times the cation's usual distance to its three nearest anions, and their means are over the cations. The mean bond length averages each kind of bond's median. The formation energy is from the elements' crystals and molecules, whose runs had their own cutoff and k-meshes, with no correction. The electrons' responses are plain r²SCAN's. The spectrum is of independent electrons on a finer mesh, with the empty bands raised by HSE06's shift. Tauc's line is fitted where α is 30,000 to 200,000 per cm, and no gap is given where it ends well below the cells' lowest transitions. The index is at 633 nm, from ε∞ in a finite field, with that spectrum's dispersion.", "check_against_measurements": {"summary": "Against measurements on dense films and bulk glasses of oxides and oxynitrides, this method's mean error, and its root-mean-square error in a change, were: density 1% low and 5% (45 cases); Young's modulus 18% low and 21% (29 cases); index 1% high and 3% (34 cases); dielectric constant κ 3% low and 37% (76 cases); Tauc gap 13% low and 23% (31 cases, and 1 with no value). Over amorphous materials of all sorts, they were 1% high and 2% for 50 bond lengths, and 1% high and 13% for 53 coordination numbers. No formation energy or thermal conductivity was compared.", "properties": {"density": {"bar": "met", "least_change_taken_as_resolved": "12%"}, "Young's modulus": {"bar": "missed, with an error in a change of 21% (23% among films), against a bar of 11% and 64% for predicting no change", "least_change_taken_as_resolved": "26%"}, "refractive index": {"bar": "missed, with an error in a change of 4.1% among films, against a bar of 3.5% and 19% for predicting no change", "least_change_taken_as_resolved": "7%"}, "dielectric constant κ": {"bar": "missed, with an error in a change of 37% (45% among films), against a bar of 15% and 90% for predicting no change", "least_change_taken_as_resolved": "57%"}, "Tauc gap": {"bar": "missed, with an error in a change of 23%, against a bar of 9% and 39% for predicting no change", "least_change_taken_as_resolved": "26%"}, "mean bond length": {"bar": "missed, with an error in a change of 2.7% among films, against a bar of 2% and 22% for predicting no change", "least_change_taken_as_resolved": "4%"}, "mean coordination number": {"bar": "missed, with an error in a change of 13% (15% among films), against a bar of 10% and 69% for predicting no change", "least_change_taken_as_resolved": "17%"}}}, "atoms_in_the_cell": {"Hf": 21, "O": 68, "Si": 8, "Ta": 4}, "density_g_per_cm3": 7.613, "youngs_modulus_gpa": 122.931, "mean_coordination": 5.758, "mean_bond_length_angstrom": 2.021, "formation_energy_ev_per_atom": -3.434, "static_dielectric_constant": 14.122, "refractive_index": 1.974, "tauc_gap_ev": 5.136, "bulk_modulus_gpa": 85.269, "shear_modulus_gpa": 48.793, "electronic_dielectric_constant": 3.79, "hse06_gap_between_levels_at_gamma_ev": 4.988, "failures": [], "structure_from_the_learned_potential": {"cubic_cell_side_angstrom": 10.821, "positions_angstrom": {"Hf": [[3.769, 8.815, 7.872], [6.481, 5.879, 10.735], [6.107, 8.455, 5.846], [5.253, 2.89, 9.569], [9.926, 7.794, 1.592], [8.32, 6.376, 7.182], [7.117, 0.479, 3.892], [3.797, 8.479, 0.422], [8.955, 9.991, 6.701], [6.629, 8.385, 2.281], [1.21, 10.652, 1.602], [6.164, 3.511, 2.483], [8.133, 2.469, 7.156], [5.824, 4.559, 6.009], [1.761, 0.11, 5.996], [0.571, 8.06, 7.294], [5.065, 1.279, 6.514], [2.375, 3.52, 6.678], [8.329, 8.445, 9.559], [2.053, 5.399, 2.078], [1.839, 8.104, 4.381]], "O": [[2.171, 10.062, 3.506], [8.683, 0.019, 10.555], [4.716, 7.517, 6.833], [4.335, 7.53, 9.435], [8.436, 7.558, 3.232], [6.094, 2.992, 7.608], [0.587, 4.166, 6.188], [3.123, 4.566, 8.104], [0.112, 9.728, 5.997], [3.695, 10.01, 9.764], [4.33, 1.395, 8.361], [7.985, 7.766, 0.741], [0.344, 6.248, 1.693], [4.263, 5.559, 5.23], [7.121, 3.962, 9.946], [9.378, 7.751, 5.941], [9.183, 2.8, 8.753], [5.612, 7.355, 3.797], [6.87, 1.506, 5.668], [6.694, 9.571, 9.756], [1.098, 6.958, 5.761], [1.344, 0.491, 10.496], [10.768, 1.396, 1.859], [5.507, 9.893, 4.236], [10.19, 7.456, 10.368], [9.505, 1.255, 6.175], [8.952, 2.529, 0.492], [4.806, 4.981, 9.933], [2.228, 3.59, 1.377], [1.9, 10.081, 7.958], [7.607, 6.586, 9.124], [3.034, 1.087, 1.84], [9.855, 9.118, 8.335], [9.517, 4.918, 10.277], [7.827, 0.47, 8.053], [2.983, 6.483, 0.482], [7.048, 4.979, 1.539], [5.266, 1.473, 3.295], [9.238, 0.65, 3.716], [8.005, 4.438, 6.785], [6.414, 1.407, 10.136], [1.228, 5.418, 9.792], [3.2, 2.309, 10.197], [2.158, 7.413, 8.36], [7.497, 10.203, 2.189], [7.579, 1.976, 2.458], [4.457, 4.975, 2.663], [1.926, 1.703, 7.431], [9.837, 3.181, 4.357], [3.046, 6.943, 3.303], [10.194, 9.777, 1.549], [5.497, 7.354, 0.973], [10.776, 8.035, 3.624], [5.165, 10.057, 6.957], [2.683, 9.023, 5.944], [7.745, 9.727, 5.159], [6.498, 3.983, 4.36], [10.269, 6.387, 8.095], [4.87, 2.894, 0.985], [1.989, 8.9, 1.04], [6.804, 6.454, 5.922], [3.582, 0.634, 5.193], [0.883, 1.401, 4.755], [1.276, 4.675, 3.782], [7.56, 8.483, 7.453], [9.716, 5.665, 4.589], [4.168, 3.073, 5.917], [4.675, 9.586, 1.929]], "Si": [[7.339, 0.228, 9.629], [8.703, 3.524, 10.106], [10.125, 1.625, 4.661], [3.29, 2.487, 1.002], [10.809, 4.46, 4.708], [10.559, 6.001, 9.695], [4.472, 6.161, 3.761], [9.554, 7.254, 4.396]], "Ta": [[4.063, 0.032, 3.332], [3.065, 5.989, 9.436], [9.016, 0.909, 1.516], [2.585, 0.651, 9.169]]}}, "structure_relaxed_by_dft": {"cubic_cell_side_angstrom": 10.806, "positions_angstrom": {"Hf": [[3.765, 8.8, 7.86], [6.515, 5.879, 10.73], [6.101, 8.438, 5.841], [5.257, 2.899, 9.563], [9.889, 7.789, 1.585], [8.329, 6.368, 7.167], [7.107, 0.468, 3.878], [3.781, 8.458, 0.43], [8.953, 9.979, 6.669], [6.585, 8.37, 2.286], [1.208, 10.655, 1.592], [6.17, 3.517, 2.503], [8.148, 2.463, 7.132], [5.821, 4.554, 6.039], [1.777, 0.134, 5.959], [0.587, 8.07, 7.273], [5.085, 1.269, 6.526], [2.399, 3.571, 6.586], [8.316, 8.462, 9.529], [2.03, 5.388, 2.084], [1.814, 8.112, 4.357]], "O": [[2.168, 10.073, 3.524], [8.65, 10.781, 10.52], [4.709, 7.486, 6.832], [4.322, 7.518, 9.428], [8.387, 7.549, 3.227], [6.106, 2.964, 7.602], [0.543, 4.163, 6.215], [3.15, 4.566, 8.054], [0.126, 9.727, 5.964], [3.652, 9.991, 9.759], [4.357, 1.366, 8.379], [7.952, 7.74, 0.725], [0.321, 6.238, 1.706], [4.216, 5.512, 5.253], [7.119, 3.958, 9.935], [9.364, 7.766, 5.933], [9.194, 2.792, 8.732], [5.574, 7.327, 3.813], [6.883, 1.483, 5.654], [6.645, 9.551, 9.726], [1.077, 6.954, 5.727], [1.343, 0.501, 10.478], [10.756, 1.395, 1.893], [5.511, 9.853, 4.198], [10.176, 7.456, 10.356], [9.518, 1.24, 6.165], [8.942, 2.496, 0.477], [4.812, 4.984, 9.934], [2.224, 3.583, 1.385], [1.91, 10.095, 7.914], [7.602, 6.582, 9.097], [3.036, 1.088, 1.837], [9.854, 9.118, 8.305], [9.503, 4.916, 10.27], [7.785, 0.482, 8.033], [2.974, 6.464, 0.497], [7.069, 4.97, 1.551], [5.268, 1.48, 3.289], [9.218, 0.638, 3.712], [7.985, 4.434, 6.795], [6.404, 1.416, 10.157], [1.231, 5.404, 9.781], [3.203, 2.322, 10.179], [2.157, 7.402, 8.344], [7.496, 10.176, 2.175], [7.573, 1.967, 2.458], [4.456, 4.939, 2.689], [1.977, 1.742, 7.379], [9.789, 3.186, 4.366], [3.02, 6.91, 3.315], [10.169, 9.776, 1.521], [5.471, 7.322, 0.981], [10.729, 8.049, 3.602], [5.157, 10.029, 6.929], [2.665, 8.996, 5.937], [7.738, 9.691, 5.136], [6.496, 3.979, 4.385], [10.265, 6.394, 8.085], [4.876, 2.9, 0.995], [1.98, 8.875, 1.091], [6.793, 6.446, 5.927], [3.612, 0.621, 5.186], [0.893, 1.43, 4.724], [1.271, 4.656, 3.81], [7.565, 8.478, 7.443], [9.682, 5.675, 4.602], [4.2, 3.042, 5.902], [4.675, 9.574, 1.91]], "Si": [[7.295, 0.229, 9.612], [8.703, 3.51, 10.087], [10.111, 1.627, 4.641], [3.297, 2.492, 1.001], [10.768, 4.462, 4.725], [10.547, 5.999, 9.684], [4.44, 6.13, 3.786], [9.516, 7.266, 4.387]], "Ta": [[4.061, 0.039, 3.322], [3.071, 5.97, 9.427], [9.003, 0.881, 1.506], [2.586, 0.677, 9.136]]}}, "run_times": ["melt and quench on the learned potential PET-MAD-S 1.6 (with VASP's single points, to correct its pressure), 6 runs (98 to 101 atoms): 4,607 to 9,638 s each on 4 vCPUs (AMD EPYC, Intel Xeon).", "r²SCAN+rVV10 relaxation in VASP, 6 runs (98 to 101 atoms): 383 to 902 s each on 16 vCPUs (AMD EPYC).", "r²SCAN response to a field in VASP, 4 runs (101 atoms): 1,234 to 3,467 s each on 16 vCPUs (AMD EPYC).", "r²SCAN+rVV10 force constants in VASP, 4 runs (101 atoms): 511 to 986 s each on 16 vCPUs (AMD EPYC, Intel Xeon).", "r²SCAN+rVV10 elastic constants in VASP, 5 runs (101 atoms): 902 to 1,671 s each on 16 vCPUs (AMD EPYC).", "HSE06 levels in VASP, 4 runs (101 atoms): 124 to 239 s each on 16 vCPUs (AMD EPYC, Intel Xeon).", "r²SCAN optical spectrum in VASP, 4 runs (101 atoms): 418 to 1,543 s each on 16 vCPUs (AMD EPYC, Intel Xeon).", "r²SCAN+rVV10 elastic constants in VASP, with no result: 1,369 s on 16 vCPUs (AMD EPYC)."]}